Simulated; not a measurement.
{"formula": "MgTi4O8", "space_group": "P1", "property": "piezoelectric response", "method": {"name": "r²SCAN+U (U = 1.4 eV on Ti), from the Berry phases and stresses of strained cells, the Born charges and the vibrations at Γ, at 0 K, with those charges from Berry phases, and with the electronic permittivity in HSE06, in its magnetic order", "program": "dft", "known_error": "In our tests of r²SCAN on three crystals like wurtzite, d₃₃ was 2 to 20% from the measured one, and a soft crystal's coefficients, or those whose electrons' and atoms' parts largely cancel, can be much further off; none of those tests was on a magnet."}, "notes": ["Perturbation theory here doesn't take r²SCAN with spin, so the electronic permittivity, on which k² and g rest in part, is HSE06's. In our tests HSE06's electronic permittivity was 5% below the measured one in MnO, and 7 to 25% below PBEsol+U's in four oxides.", "The coefficients are the independent ones of one domain, in Voigt's notation, with x along a and y in the plane of a and b. e is for a held strain, and d for a free crystal. Both change sign in the inverted crystal.", "The remaining notes are on the crystal's structure and ground state.", "r²SCAN+U can choose the wrong magnetic order, or give one to a crystal that really has none.", "A U can give moments to a compound with one d electron that really has none, as it does the metal SrVO₃, and VO₂, whose ions really pair.", "With a U, an order of the d orbitals can distort a crystal far more than it really does."], "caution": "The crystal's structure or ground state is in some doubt; see the notes after the results.", "values": {"largest_longitudinal_e_C_per_m2": 1.22, "largest_longitudinal_d_pC_per_N": 34.4, "largest_shear_d_pC_per_N": 56.8, "size_of_hydrostatic_d_pC_per_N": 1.6, "largest_longitudinal_g_mV_m_per_N": 156, "largest_thickness_coupling_k2_percent": 4.1, "largest_shear_thickness_coupling_k2_percent": 13.6, "largest_clamped_film_e31f_C_per_m2": 1.68, "largest_harvesting_figure_GPa": 16.3, "e_C_per_m2": {"e11": 0.48, "e12": 1.34, "e13": -0.61, "e14": 0.0, "e15": -0.12, "e16": -0.09, "e21": -0.17, "e22": -0.16, "e23": 0.07, "e24": -0.62, "e25": -0.23, "e26": 0.52, "e31": 0.09, "e32": 0.08, "e33": -0.08, "e34": 0.14, "e35": -0.25, "e36": -0.11}, "d_pC_per_N": {"d11": -4.8, "d12": 13.9, "d13": -8.4, "d14": 10.3, "d15": 0.2, "d16": -21.6, "d21": 9.8, "d22": -14.6, "d23": 3.4, "d24": -27.8, "d25": -7.5, "d26": 44.7, "d31": -1.4, "d32": 2.9, "d33": -1.1, "d34": 5.9, "d35": -4.0, "d36": -8.3}}, "structure": {"cell": {"a": 6.582, "b": 7.713, "c": 7.759, "alpha": 60.29, "beta": 67.76, "gamma": 72.56}, "sites": [["Mg", "1a", 0, 0, 0], ["Mg", "1a", 0.0014, 0.5041, 0.0028], ["Ti", "1a", 0.0609, 0.3903, 0.6934], ["Ti", "1a", 0.0616, 0.8926, 0.6878], ["Ti", "1a", 0.2577, 0.2881, 0.2953], ["Ti", "1a", 0.2649, 0.7902, 0.2905], ["Ti", "1a", 0.4539, 0.0349, 0.7014], ["Ti", "1a", 0.4573, 0.5322, 0.7046], ["Ti", "1a", 0.839, 0.1258, 0.3359], ["Ti", "1a", 0.8403, 0.6284, 0.3346], ["O", "1a", 0.1029, 0.1394, 0.685], ["O", "1a", 0.1162, 0.6227, 0.689], ["O", "1a", 0.1757, 0.5254, 0.3674], ["O", "1a", 0.1792, 0.0256, 0.3592], ["O", "1a", 0.3259, 0.4077, 0.0231], ["O", "1a", 0.3273, 0.9108, 0.0148], ["O", "1a", 0.3761, 0.8153, 0.7021], ["O", "1a", 0.3773, 0.2959, 0.7036], ["O", "1a", 0.5105, 0.1807, 0.3846], ["O", "1a", 0.5139, 0.6806, 0.3752], ["O", "1a", 0.7572, 0.9847, 0.6502], ["O", "1a", 0.7689, 0.4906, 0.6488], ["O", "1a", 0.9155, 0.3684, 0.308], ["O", "1a", 0.9158, 0.8732, 0.304], ["O", "1a", 0.9298, 0.7692, 0.0027], ["O", "1a", 0.9376, 0.273, 0.9924]], "relaxed_in": "r²SCAN+U (U = 1.4 eV on Ti)", "starting_structure": "a calculated one from the Materials Project"}, "ground_state": {"method": "r²SCAN+U", "program": "dft", "energy_above_hull_meV_per_atom": 107, "magnetic_order": "ferrimagnetic", "kind_of_order_is_decided_in_this_method": false}, "notes_on_the_results": {"notes": ["Elastic constants, with the atoms free and no field: C₁₁ = 244, C₁₂ = 152, C₁₃ = 85.0, C₂₂ = 284, C₂₃ = 105, C₃₃ = 187, C₄₄ = 60.7, C₅₅ = 54.6 and C₆₆ = 38.1 GPa, among others.", "The longitudinal e is largest in size along (x, y, z) = (−0.63, 0.78, 0.08), at −1.22 C/m². Of that, −0.02 comes from the electrons with the atoms held, and −1.20 from the atoms' shifts.", "A plate's most nearly longitudinal thickness vibration has a coupling k² of up to 4.1%, with the plate's normal along (x, y, z) = (−0.59, 0.78, 0.20). Along it, the static permittivity with the cell held is 18.3, and the stiffness against stretching is 195 GPa. A shear thickness vibration's k² is up to 13.6%, with the normal along (x, y, z) = (0.10, 0.99, −0.12). Its motion is along (x, y, z) = (0.87, −0.22, −0.43), with an e of 0.72 C/m² in size and a stiffness at zero field of 15.0 GPa. The static permittivity along that normal is 24.7.", "In a film that its substrate holds in the plane, the transverse coefficient e₃₁,f, which is the charge on its faces for a stretch in the plane, is up to 1.68 C/m² in size, with the film's normal along (x, y, z) = (−0.82, 0.56, 0.08). With that normal, e₃₁,f is +1.68 C/m² for a stretch along (x, y, z) = (−0.27, −0.51, 0.81), against +0.44 for one across that. Of the +1.68, +0.06 comes from the electrons with the atoms held, and +1.62 from the atoms' shifts, to which the vibration at 122 cm⁻¹ (71% Ti and 26% O, by kinetic energy) gives +0.94. The harvesting figure e₃₁,f²/ε is up to 16.3 GPa, with the normal along (x, y, z) = (−0.82, 0.57, 0.11), where e₃₁,f is 1.67 C/m² in size and the film's relative permittivity is 19.3.", "In size, the largest longitudinal d is 34.4 pC/N, along (x, y, z) = (−0.48, 0.87, 0.13). The largest voltage coefficient g of a plate with electrodes on its faces, which is d over the free crystal's permittivity, both along its normal, is 156 mV m/N, along (x, y, z) = (−0.51, 0.83, 0.23). The largest shear coefficient of any cut is 56.8 pC/N in size, with the field along (x, y, z) = (0.00, −0.98, 0.22), and the shear in a plane that contains the field. The hydrostatic coefficient, which is the polarisation that an equal pressure on all sides gives, is 1.6 pC/N in size.", "For comparison, the crystal was relaxed again and calculated wholly in PBEsol, with a U of 4 eV on Ti. Its volume there is 1.3% larger. Its gap on the k-mesh is then 1.64 eV. That gives a largest longitudinal e of 0.69 C/m² and d of 4.9 pC/N. That relaxation, and any run in PBEsol with phonons or Berry phases, count in this record's times, but not in its values.", "The remaining notes are on the crystal's structure and ground state.", "The crystal's relaxation began in space group Cm with 13 atoms in the primitive cell, and didn't keep that symmetry.", "Another structure of this formula, one from the Materials Project in space group P1 too but with its atoms arranged differently, lies 29 meV per atom below the crystal.", "Its opposed Ti moments are equal, as in an antiferromagnet, and it counts as ferrimagnetic only because no symmetry relates their sites.", "Against the structure on which the magnetic orders were first compared, the lowest one's relaxation shifts atoms by up to 0.08 Å."]}, "run_times": {"this_property": ["r²SCAN+U finite-difference Γ-point phonons with their ground state (26 atoms, 80 k-points, spin-polarised): 1.7 h on 16 vCPUs (AMD EPYC).", "r²SCAN+U single point with Berry-phase polarisation, 170 runs (26 atoms, spin-polarised): from 58 s (150 k-points) to 4.1 min (252 k-points) on 16 vCPUs, summing to 4.9 h.", "HSE06 single point (26 atoms, 36 k-points, spin-polarised): 18 min on 16 vCPUs (AMD EPYC).", "HSE06 DFPT permittivity and Born charges with their ground state (26 atoms, 36 k-points, further k-points of its own for the field's response, spin-polarised): 18 min on 32 vCPUs (AMD EPYC).", "PBEsol+U single point, 3 runs (26 atoms, spin-polarised): from 18 s (36 k-points) to 3.9 min (150 k-points) on 16 vCPUs (AMD EPYC), summing to 4.5 min.", "PBEsol+U search for the lowest filling of the orbitals (26 atoms, 8 k-points, spin-polarised, light settings): 2.2 min on 4 vCPUs (AMD EPYC).", "PBEsol+U relaxation, 2 runs (26 atoms, spin-polarised): 97 s (36 k-points, 14 steps) and 3.2 min (150 k-points, 2 steps) on 16 vCPUs (AMD EPYC).", "PBEsol+U single point with band energies, 2 runs (26 atoms, 150 k-points, spin-polarised): 63 s (bands at 156 k-points) and 76 s (bands at 83 k-points) on 16 vCPUs (AMD EPYC).", "PBEsol+U DFPT Γ-point phonons, permittivity and Born charges with their ground state (26 atoms, 48 k-points, further k-points of its own for the field's response, spin-polarised): 23 min on 16 vCPUs (AMD EPYC).", "PBEsol+U single point with Berry-phase polarisation, 13 runs (26 atoms, 5×5×5 k-mesh, spin-polarised): 41 to 91 s each on 16 vCPUs (AMD EPYC), summing to 14 min.", "Together these used 133 vCPU-hours."]}}